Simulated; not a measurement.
{"formula": "La2S3", "space_group": "Pnma", "property": "point defect", "of": {"defect": "P on S's site", "site": ["S", "4c", 0.1462, 0.25, 0.7802]}, "method": {"name": "DD-RSH-CAM supercell at one k-point, with the atoms held where r²SCAN+rVV10 left them after a search in PBEsol, and corrected for its size", "program": "VASP 6.6.1, with our DFT code for the band gap and the permittivities, and pydefect 0.10.1 for the correction", "known_error": "Four deep acceptors' levels were 0.4 to 1.2 eV deeper than measured."}, "notes": ["Charges from +3 to −1 were calculated, in a supercell of 80 atoms whose images lie 11.2 Å apart. There, at one mean-value k-point, away from Γ, VASP relaxed 18 defect structures with PBEsol, and then, with r²SCAN+rVV10, the best at each charge that the defect held. A relaxation stops, often at its first step in the second functional, once it is predicted to gain under 4 meV more in the first or 8 meV in the second, and that gain is counted. One that runs out of steps may have up to 50 meV left. The size correction (after Kumagai and Oba) uses a static permittivity of 18 to 20 by axis. Of three sites it is on the one that is lowest at a charge of −1, by 0.10 and 0.22 eV in PBEsol. Its other charges were started only there, and on another site its levels may differ.", "Only the nearest neighbours are listed, so longer bonds may be left out.", "The remaining notes are on the crystal's structure and ground state.", "The gap in r²SCAN+rVV10 is typically 20 to 30% too narrow, by our tests."], "caution": "Some of these results are doubtful; see the notes after them.", "values": {"host_band_gap_eV": 1.92, "stable_charges": null, "transition_levels": [{"charges": "+3/+1", "above_valence_band_eV": 0.75, "below_conduction_band_eV": 1.16}, {"charges": "+1/-1", "above_valence_band_eV": null, "below_conduction_band_eV": null}]}, "structure": {"cell": {"a": 7.587, "b": 4.15, "c": 15.844}, "sites": [["La", "4c", 0.145, 0.25, 0.2045], ["La", "4c", 0.2645, 0.25, 0.9558], ["S", "4c", 0.0103, 0.25, 0.3903], ["S", "4c", 0.1462, 0.25, 0.7802], ["S", "4c", 0.3714, 0.25, 0.567]], "relaxed_in": "r²SCAN+rVV10", "starting_structure": "a measured one from the Crystallography Open Database"}, "ground_state": {"method": "r²SCAN+rVV10", "program": "our DFT code", "energy_above_hull_meV_per_atom": 0, "magnetic_order": "none"}, "notes_on_the_results": {"notes": ["VASP then ran DD-RSH-CAM on six of the defect's structures and on the perfect cell, with the atoms held. Those are the states that were stable in r²SCAN or might become so, and the hybrid hasn't tested any other charge. The valence-band top is the perfect cell's highest level, moved by r²SCAN's step from its k-point to the true top, and the gap of 1.9 eV is DD-RSH-CAM's by our DFT code. DD-RSH-CAM's share of exact exchange falls from 100% at short range to 14% at long range, which is the inverse of the crystal's electronic permittivity, and is half way between at 0.4 Å.", "As the Fermi level rises through the gap, the defect's charge seems to go from +3 to +1, then −1. (+3/+1) lies 0.75 eV above the valence-band top and 1.16 eV below the conduction-band bottom. It takes more than one electron at once (negative U), and there the charge +2 lies 0.37 eV higher. (+1/−1) isn't settled: at a charge of 0, the study in r²SCAN, with self-interaction taken out, traps its electron, and the hybrid binds it less than that study does, and by under 0.6 eV if at all, on a structure from that study. Whatever that state's energy, the charges +1 and −1 cross 1.57 eV above the valence-band top and 0.35 eV below the conduction-band bottom, so the donor level is at least that deep. The charge of −1 may not be stable at all, since the state at a charge of 0 may lie lower.", "Counting from the valence-band top, the study from r²SCAN+rVV10's energies, in HSE06's gap of 1.7 eV, has (+3/+1) at 0.48 eV; (+1/−1) at 1.29 eV. That puts (+3/+1) 1.25 eV and (+1/−1) 0.44 eV below HSE06's conduction-band bottom.", "At a charge of −1, it has 5 La at 2.85 to 2.99 Å and 1 S at 3.20 Å, where S had 5 La at 2.87 to 3.04 Å and 1 S at 3.20 Å. At a charge of +1, it has 1 S at 2.18 Å and 3 La at 2.96 to 2.99 Å, where S had 5 La at 2.87 to 3.04 Å and 1 S at 3.20 Å (of which 2 La are now 3.15 Å away), and lies 0.4 Å off the site. At a charge of +3, it has 2 S at 2.12 Å and 2 La at 3.15 Å, where S had 5 La at 2.87 to 3.04 Å and 1 S at 3.20 Å (of which 3 La are now 3.17 to 4.54 Å away and 1 S is now 3.78 Å away), and lies 1.4 Å off the site.", "Much of the conduction-band bottom lies on La, whose 4f levels r²SCAN+rVV10 misplaces, so the defect's levels are less sure than usual.", "These further numbers aren't settled. A state at a charge of 0 isn't counted, since a carrier is bound less than in r²SCAN with its self-interaction taken out. If it is counted, then by DD-RSH-CAM's own states, at +3, +2, +1, 0 and −1, the metastable (+1/0) lies 0.16 eV below the conduction-band bottom.", "The remaining notes are on the crystal's structure and ground state.", "Learned potentials relaxed some other structures of this formula and put them higher, and DFT didn't calculate them, so one may still be lower."]}, "run_times": {"this_property": ["Our DFT code, r²SCAN DFPT permittivity and Born charges with their ground state (20 atoms, 40 k-points, further k-points of its own for the field's response): 56 s on 16 vCPUs (AMD EPYC).", "Our DFT code, RPA@r²SCAN dielectric matrix at one q-point with its ground state (20 atoms, 2 k-points, 2,081 empty bands, 150 eV screening cutoff): 2.4 min on 16 vCPUs (Intel Xeon).", "Our DFT code, DD-RSH-CAM single point (20 atoms, 30 k-points): 1.8 min on 32 vCPUs (AMD EPYC).", "Our DFT code, DD-RSH-CAM's screened stand-in single point with band energies (20 atoms, 30 k-points, bands at 1 k-point): 2.5 min on 32 vCPUs (Intel Xeon).", "Our DFT code, r²SCAN single point, 2 runs (20 atoms): 29 s (24 k-points) and 52 s (80 k-points) on 4 vCPUs (AMD EPYC).", "Our DFT code, r²SCAN single point with band energies (20 atoms, 24 k-points, bands at 44 k-points): 15 s on 16 vCPUs (AMD EPYC).", "Our DFT code, r²SCAN single point with band energies (20 atoms, 24 k-points, bands at 4 k-points): 21 s on 4 vCPUs (AMD EPYC).", "Our DFT code, HSE06 single point with band energies (20 atoms, 30 k-points, bands at 1 k-point): 2.1 min on 32 vCPUs (AMD EPYC).", "Our DFT code, r²SCAN single point with band energies (20 atoms, 40 k-points, bands at 4 k-points): 22 s on 4 vCPUs (AMD EPYC).", "Our DFT code, r²SCAN DFPT Γ-point phonons, permittivity and Born charges with their ground state (20 atoms, 40 k-points, further k-points of its own for the field's response): 1.7 min on 16 vCPUs (AMD EPYC).", "pydefect, finite-size charge corrections, 28 runs: 2 to 4 s each on 4 vCPUs, summing to 67 s.", "Its runs, timed or not, include those on the perfect crystal, and the semilocal search for the defect's structures."]}}